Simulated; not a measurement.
{"series": "The residual resistivity of Ru (hcp) with As on sites of Ru", "what_changes": "their number", "about": "These values are gathered from the members' own records, and the series may have further members that aren't given here. A pair of members is compared in the methods that have both. The methods disagree on it if two put it in opposite orders, each by more than any stated margin, and it's otherwise too close to tell if one is within that margin. Signs are counted likewise. A percentage is null where the mean size is within the margin. Agreement between methods doesn't show that they're right.", "quantities": [{"quantity": "the residual resistivity, in µΩ·cm", "methods_and_checks": ["The Kubo–Greenwood formula on plane-wave DFT in VASP, with our own extrapolation from an added scattering rate η to none, in three random supercells of about 200 sites, with their atoms at rest after relaxations by a learned potential and then PBEsol. The cells' scatter leaves a value unsure by several per cent or more, in all the methods alike, so close members' order is unsure. We didn't calculate whether a crystal would hold so much disorder. We compared about 680 of our results with about 3 defects for each 100 sites, in PBEsol, with the dilute limit by another method and program, which they needn't match exactly. In hosts with ample carriers, about 530 defects with no spin gave a median of 0.99 times that limit, with four fifths between 0.78 and 1.22 times, and all between 0.3 and 2.5. Another 70 weak scatterers, whose limit is under 5 µΩ·cm, gave 0.8 to 2.3 times, and 34 that were run with spin 0.2 to 1.9. In semimetals and other hosts with few carriers, 46 gave 0.1 to 3.3 times. That leaves out the cases that we call unresolved and ten whose guests lay in another place, and no larger amount was compared. The functionals share these errors, so their spread is no bound on them. This method narrowly passed its lab check on crystals. r²SCAN (or PBEsol, for three with moments) was off by a factor of 1.32 on average, where our limit for passing is 1.35, against the measured residual resistivities of 21 crystals with 2 to 26% of vacancies or solutes. It gave 0.6 to 1.3 times the measured value, but 3.5 times for one nitride whose perfect crystal is unstable. It put in the right order all ten pairs that differ only in amount, and whose measured values differ by over 20%. None had interstitials or exchanged atoms, and none was of NiAl, TiN, Ru, Mo, Rh or Ir."], "members": [{"member": "3.1 for each 100 of all its sites", "r²SCAN": 26.4, "PBEsol": 26.6, "LDA": 26.2}, {"member": "12.0 for each 100 of all its sites", "r²SCAN": 82.4, "PBEsol": 81.2, "LDA": 80.2}], "agreement": {"margin": 2.0, "all methods": {"on_each_member's_sign": {"agree": 2, "disagree": 0}, "on_each_pair's_order": {"agree": 1, "disagree": 0}}, "PBEsol against r²SCAN": {"on_each_member's_sign": {"agree": 2, "disagree": 0}, "on_each_pair's_order": {"agree": 1, "disagree": 0}, "mean_difference": -0.5, "mean_absolute_difference_as_percent_of_the_mean_size": 1.3, "mean_absolute_difference_in_changes_between_members_as_percent_of_their_mean_size": 2.5}, "LDA against r²SCAN": {"on_each_member's_sign": {"agree": 2, "disagree": 0}, "on_each_pair's_order": {"agree": 1, "disagree": 0}, "mean_difference": -1.2, "mean_absolute_difference_as_percent_of_the_mean_size": 2.2, "mean_absolute_difference_in_changes_between_members_as_percent_of_their_mean_size": 3.6}}}]}